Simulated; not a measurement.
{"formula": "Lu3Ru2Hg", "space_group": "P4/mmm", "property": "Mössbauer parameters", "of": {"nucleus": "99Ru"}, "method": {"name": "r²SCAN", "program": "dft", "known_error": "In our tests its isomer shifts missed 11 measured ones by 0.06 mm/s on average, of a range of 1.9."}, "notes": ["The parameters are for atoms at rest. Velocities are for the γ ray of 89.4 keV. The coupling is eQVzz, for the excited level's tabulated quadrupole moment Q of +231 mb (Stone, IAEA, INDC(NDS)-0833, 2021).", "The isomer shift is against Ru metal, from the density at the nucleus by a straight line that is fitted to the measured shifts of 11 sites. Four of those are complex ions, which we calculated in salts of our own choice. We haven't compared this nucleus's calculated couplings with measured ones.", "Spin–orbit coupling is left out, which can move the gradients at and beside Lu and Hg. In our tests it moved some heavy elements' by next to nothing, and Bi's in Bi₂Se₃ by over half."], "caution": "Some of these results are doubtful; see the notes after them.", "structure": {"cell": {"a": 3.361, "c": 10.638}, "sites": [["Lu", "1a", 0, 0, 0], ["Lu", "2g", 0, 0, 0.3041], ["Ru", "2h", 0.5, 0.5, 0.159], ["Hg", "1d", 0.5, 0.5, 0.5]], "relaxed_in": "r²SCAN", "starting_structure": "a calculated one from the Open Quantum Materials Database"}, "values": {"sites": {"Ru": {"isomer_shift_mm_per_s": -0.16, "quadrupole_coupling_mm_per_s": 0.26, "Vzz_1e21_V_per_m2": 3.33, "asymmetry": 0, "Vzz_axis": "along c"}}}, "ground_state": {"method": "r²SCAN", "program": "dft", "energy_above_hull_meV_per_atom": 0, "magnetic_order": "none"}, "notes_on_the_results": {"notes": ["At Ru, a coarser mesh of k-points changes the quadrupole coupling by 0.02 mm/s.", "By Löwdin's projections, Ru's d orbitals hold 7.53 electrons, and dxy + dx²−y² − (dxz + dyz)/2 − dz² is −0.05, with z along the axis of Vzz. These counts move charge from anions to cations, so they compare only between sites with like neighbours, and to about 0.03 electron. A positive imbalance makes Vzz more positive, but uneven p orbitals, which aren't counted, often outweigh it."]}, "run_times": {"this_property": ["r²SCAN single point with electric field gradients (6 atoms, 3,240 k-points): 24 s on 16 vCPUs (Intel Xeon).", "r²SCAN single point with electric field gradients (6 atoms, 1,536 k-points): 52 s on 4 vCPUs (Intel Xeon).", "r²SCAN single point (6 atoms, 726 k-points): 36 s on 4 vCPUs (Intel Xeon).", "Together these used 12 vCPU-minutes."]}}